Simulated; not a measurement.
{"formula": "C10H19NO6", "space_group": "P1", "property": "refractive index and optical absorption", "method": {"name": "r²SCAN+rVV10 by independent particles, moved to HSE06's gap, without excitons, local fields, phonons or spin–orbit coupling", "program": "dft", "known_error": "In our tests on three crystals of molecules or rare-gas atoms the refractive index was 6 to 9% too high, partly because their relaxed cells are denser than the measured ones."}, "notes": ["The onsets rest on HSE06's gap, which is too narrow in such crystals, and leave out excitons, which lower a real edge and so take back much of that error, or reverse it. In our two tests, that gap lay 0.3 and 0.4 eV above the measured edge of absorption.", "Coordinates of k are in the reciprocal axes of the conventional cell.", "The remaining notes are on the crystal's structure and ground state.", "In a crystal of molecules, the gap in r²SCAN+rVV10 was typically 35 to 45% narrower than by G₀W₀ in our tests."], "values": {"refractive_index_at_long_wavelengths": 1.6, "electronic_permittivity": 2.57, "refractive_index_at_589_nm": 1.62, "refractive_index_at_589_nm_by_polarisation": {"at 40° from a": 1.6, "at 8° from c": 1.61, "at 24° from b": 1.63}, "birefringence_at_long_wavelengths": 0.028, "birefringence_at_589_nm": 0.03, "abbe_number": 71, "onset_of_direct_absorption_at_1_per_μm_eV": 6.8, "onset_above_band_gap_eV": 0.09, "onset_of_direct_absorption_at_10_per_μm_eV": 7.07, "direct_absorption_at_589_nm_per_μm": 0, "efficiency_of_an_ideal_solar_cell_0.5_μm_thick_by_direct_absorption_percent": 0.0}, "structure": {"cell": {"a": 5.168, "b": 5.448, "c": 10.159, "alpha": 103.12, "beta": 91, "gamma": 104.83}, "sites": [["C", "1a", 0, 0, 0], ["C", "1a", 0.0028, 0.074, 0.2921], ["C", "1a", 0.0894, 0.3086, 0.2299], ["C", "1a", 0.1123, 0.8995, 0.8662], ["C", "1a", 0.2033, 0.2353, 0.0929], ["C", "1a", 0.5637, 0.3379, 0.6639], ["C", "1a", 0.7361, 0.6184, 0.5234], ["C", "1a", 0.7932, 0.4794, 0.7705], ["C", "1a", 0.8157, 0.851, 0.1902], ["C", "1a", 0.9713, 0.7614, 0.626], ["H", "1a", 0.0347, 0.9651, 0.6188], ["H", "1a", 0.1399, 0.6736, 0.6009], ["H", "1a", 0.1354, 0.54, 0.0414], ["H", "1a", 0.2243, 0.0722, 0.8343], ["H", "1a", 0.2508, 0.7842, 0.8826], ["H", "1a", 0.2654, 0.6784, 0.3158], ["H", "1a", 0.3569, 0.1457, 0.392], ["H", "1a", 0.3865, 0.176, 0.1079], ["H", "1a", 0.3915, 0.4205, 0.6862], ["H", "1a", 0.5027, 0.1303, 0.663], ["H", "1a", 0.5735, 0.7152, 0.5395], ["H", "1a", 0.6298, 0.9019, 0.1706], ["H", "1a", 0.7024, 0.9679, 0.8814], ["H", "1a", 0.7237, 0.4723, 0.8707], ["H", "1a", 0.7593, 0.6724, 0.2261], ["H", "1a", 0.7961, 0.6141, 0.4211], ["H", "1a", 0.8954, 0.1285, 0.3819], ["H", "1a", 0.9083, 0.3711, 0.2123], ["H", "1a", 0.9555, 0.3799, 0.7559], ["O", "1a", 0.2318, -0.0036, 0.3306], ["O", "1a", 0.2758, 0.4484, 0.0315], ["O", "1a", 0.2789, 0.5066, 0.324], ["O", "1a", 0.6363, 0.3521, 0.5305], ["O", "1a", 0.7696, 0.0751, 0.9728], ["O", "1a", 0.9381, 0.7885, 0.0665], ["N", "1a", 0.8941, 0.7524, 0.7628]], "relaxed_in": "r²SCAN+rVV10", "starting_structure": "a measured one from the Crystallography Open Database"}, "ground_state": {"method": "r²SCAN+rVV10", "program": "dft", "energy_above_hull_meV_per_atom": 200, "magnetic_order": "none"}, "notes_on_the_results": {"notes": ["Every transition is moved up by 1.17 eV, which makes the least direct gap 6.79 eV, as in HSE06. The band gap in HSE06 is 6.71 eV, and without phonons nothing is absorbed between the two.", "The transition across r²SCAN+rVV10's least direct gap, at a point near k = (−0.33, 0.04, 0.02), is weak: its Kane energy 2|p|²/m is 0.38 eV, as a mean over polarisations. No transition at that point up to 3.0 eV higher has a mean Kane energy of 1 eV.", "Some polarisation reaches 1 per μm at 6.79 eV, and at 7.02 eV all of them do, a spread of 0.23 eV. The first polarisation lies at 25° from a and the last at 32° from b, 89° apart.", "Up to 14 eV, the mean ε₂, smoothed by 0.1 eV, has a peak of 0.78 at 7.2 eV."]}, "run_times": {"this_property": ["HSE06 single point with band energies (36 atoms, 24 k-points, bands at 6 k-points): 25 s on 16 vCPUs (AMD EPYC).", "r²SCAN+rVV10 single point with independent-particle optics (36 atoms, 72 k-points, 129 bands, k·p interpolation between the k-points): 32 s on 16 vCPUs (AMD EPYC).", "r²SCAN+rVV10 single point with independent-particle optics (36 atoms, 72 k-points, 1 k-point for the optics, 57 empty bands): 26 s on 16 vCPUs (AMD EPYC).", "Together these used 22 vCPU-minutes."]}}